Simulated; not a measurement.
{"formula": "MgSnN2", "space_group": "Pna2_1", "property": "point defect", "of": {"defect": "O on N's site", "site": ["N", "4a", 0.0788, 0.6221, 0.382]}, "method": {"name": "r²SCAN supercell at one k-point, searched from several starting structures in PBEsol, relaxed in VASP, given its energies by single points in our DFT code, corrected for its size, and set against HSE06's band edges", "program": "VASP 6.6.1 for the supercells' structures, with our DFT code for their energies, our DFT code for the band edges and the permittivity, and pydefect 0.10.1 for the correction", "known_error": "Twenty donors' levels were 0.15 eV from measured ones on average, but the seven deeper than 0.1 eV were 0.4 off and the worst 1.4; formation energies were 0.5 eV off for Schottky and Frenkel pairs, nearly all in halides, and a like calculation of neutral oxygen vacancies was 0.8 eV off. All those tests but the oxygen vacancies' had VASP's energies for the supercells, and not our DFT code's. The cells weren't relaxed again in our DFT code, which would usually change the energies only slightly."}, "notes": ["Only the nearest neighbours are listed, so longer bonds may be left out.", "The remaining notes are on the crystal's structure and ground state.", "The gap in r²SCAN is typically 20 to 30% too narrow, by our tests."], "caution": "Some of these results are doubtful; see the notes after them.", "structure": {"cell": {"a": 5.913, "b": 6.878, "c": 5.477}, "sites": [["Mg", "4a", 0.0831, 0.1246, 0], ["Sn", "4a", 0.0834, 0.6257, 0.0029], ["N", "4a", 0.0788, 0.6221, 0.382], ["N", "4a", 0.0852, 0.1276, 0.3843]], "relaxed_in": "r²SCAN", "starting_structure": "a calculated one from the Materials Project"}, "values": {"host_band_gap_eV": 2.27, "stable_charges": [1, 0], "transition_levels": [{"charges": "+1/0", "above_valence_band_eV": 2.24, "below_conduction_band_eV": 0.03, "kind": "shallow donor"}], "formation_energy_with_fermi_level_at_valence_band_top_eV": {"+1": -0.36, "0": 1.88}, "formation_energy_with_fermi_level_in_mid_gap_eV": 0.78, "growth_for_these_energies": {"chemical_potentials_from_elements_at_0_K_eV": {"O": -4.64, "N": -0.35}, "in_equilibrium_with": ["elemental Sn", "solid Mg₃N₂ from the Materials Project", "solid MgO from the Materials Project"]}}, "ground_state": {"method": "r²SCAN", "program": "our DFT code", "energy_above_hull_meV_per_atom": 0, "magnetic_order": "none"}, "notes_on_the_results": {"notes": ["Charges from +1 to −1 were calculated, in a supercell of 64 atoms whose images lie 10.6 Å apart. There, at one mean-value k-point, away from Γ, VASP relaxed ten defect structures with PBEsol, and then, with r²SCAN, the best at each charge that the defect held. A relaxation stops, often at its first step in the second functional, once it is predicted to gain under 4 meV more in the first or 8 meV in the second, and that gain is counted. One that runs out of steps may have up to 50 meV left. The size correction (after Kumagai and Oba) uses a static permittivity of 8.8 to 10.4 by axis. Of two sites it is on the one that is lowest at a charge of +1, by 0.01 eV in PBEsol. Its other charges were started only there, and on another site its levels may differ.", "Aligned by the mean electrostatic potential, HSE06's valence-band top lies 0.54 eV below r²SCAN's, and its conduction-band bottom 0.13 eV above r²SCAN's, whose gap is 1.59 eV with the supercell's settings. These values leave out spin–orbit coupling, which hardly changes the ground state's gap. Unless it is said below, a deep level stays put while those edges move, so its depth changes by that edge's shift.", "The formation energies and levels are from single points in our DFT code with r²SCAN, at the same k-point, on the structures that VASP relaxed: the perfect cell's and the defect's at charges of +1 and −1. The elements' energies are our DFT code's too, as the chemical potentials are. The structures, the spins, the orbitals that decide which states count and the band masses are VASP's. So are r²SCAN's own gap and band edges above.", "The level (+1/0) is shallow: no deeper state of its electron was found by a search that began in PBEsol, and a hydrogen-like model with a calculated band mass of 0.19 free-electron masses binds it by roughly 0.029 eV.", "At a charge of +1, it has 2 Mg at 2.13 Å and 2 Sn at 2.14 Å, where N had 2 Sn at 2.07 Å and 2 Mg at 2.10 Å.", "By these energies the crystal can't form from N₂ at 1000 K and 1 bar (−1.03 eV for N), so the growth that needs the least of that gas is taken, whether or not it is the best.", "With the Fermi level at the valence-band top, the formation energy is 5.31 eV at a charge of −1. By these runs that charge is never stable, and in a larger cell the defect may not keep it.", "With the Fermi level less than 0.36 eV above the valence-band top its energy is below zero, so it would form until it had pushed the Fermi level back."]}, "run_times": {"this_property": ["Our DFT code, r²SCAN single point, 4 runs: from 18 s (64 atoms, 1 k-point) to 25 s (16 atoms, 48 k-points) on 4 vCPUs, summing to 86 s.", "Our DFT code, HSE06 single point (16 atoms, 54 k-points): 64 s on 16 vCPUs (Intel Xeon).", "Our DFT code, r²SCAN single point with band energies (16 atoms, 108 k-points, bands at 4 k-points): 27 s on 4 vCPUs (Intel Xeon Platinum 8488C).", "Our DFT code, r²SCAN DFPT Γ-point phonons, permittivity and Born charges with their ground state (16 atoms, 72 k-points, 294-point k-mesh for the density and further k-points of its own for the field's response): 64 s on 16 vCPUs (AMD EPYC).", "pydefect, finite-size charge corrections, 9 runs: 2 s each on 4 vCPUs (AMD EPYC), summing to 18 s.", "Its runs, timed or not, include those on the perfect crystal, and any on an element, but not those behind its hull of competing phases."]}}